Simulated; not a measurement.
{"formula": "CsReF8", "space_group": "P4/nmm", "property": "spin–orbit splittings at the band edges", "method": {"name": "r²SCAN with spin–orbit coupling", "program": "dft", "known_error": "In our tests on 11 semiconductors with no atom heavier than tellurium, r²SCAN's split-off energies were typically 5% under the measured ones (in Carrier and Wei, arXiv:cond-mat/0403409), while its gaps are usually too narrow, and its spin splittings have had only one test against measurement (Sakano et al., arXiv:1205.3005)."}, "notes": ["The bands, and so the gap, were made self-consistent with spin–orbit coupling, with no atom moved.", "The crystal has an inversion, which with time reversal keeps every level twofold, so no band's spins are split.", "Coordinates of k are in the reciprocal axes of the conventional cell.", "The remaining notes are on the crystal's structure and ground state.", "The gap of a halide in r²SCAN is typically 25 to 35% too narrow, by our tests."], "structure": {"origin_choice": 2, "cell": {"a": 7.871, "c": 5.106}, "sites": [["Cs", "2a", 0.75, 0.25, 0], ["Re", "2c", 0.25, 0.25, 0.3856], ["F", "8i", 0.25, 0.0467, 0.583], ["F", "8j", 0.1068, 0.1068, 0.1816]], "relaxed_in": "r²SCAN", "starting_structure": "a calculated one from the Materials Project"}, "values": {"r²SCAN_gap_without_the_coupling_eV": 2.26, "r²SCAN_gap_with_the_coupling_eV": 2.25, "valence_top_at": "near k = (0, 0, 0.25)", "conduction_bottom_at": "Γ", "valence_spin_splitting_meV": 0, "valence_spin_splitting_coefficient_α_eV_Å": 0, "conduction_spin_splitting_meV": 0, "conduction_spin_splitting_coefficient_α_eV_Å": 0}, "ground_state": {"method": "r²SCAN", "program": "dft", "energy_above_hull_meV_per_atom": 0, "magnetic_order": "none"}, "notes_on_the_results": {"notes": ["Without the coupling, neither edge is a threefold level that lies clear of the other bands, so no split-off energy is given."]}, "run_times": {"this_property": ["r²SCAN+SOC single point with band energies (20 atoms, 45 k-points, with a search for the band edges over many further k-points): 14 s on 16 vCPUs (AMD EPYC)."]}}